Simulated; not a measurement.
{"formula": "LaZn2InAl", "space_group": "I-4m2", "property": "orbital make-up of the electronic states", "method": {"name": "r²SCAN, with Löwdin's projections of the states", "program": "our DFT code", "known_error": "In our tests on 61 crystals, our DFT code and VASP agreed within 0.05 eV on a centre and 1 point on a share nine times in ten, but another choice of orbitals often changes a share by 10 to 60% of itself, and typically moves a centre by 0.1 eV, or by 0.3 for an early metal's d and 0.7 for a metal's p."}, "notes": ["Our DFT code projects the states on free atoms' orbitals, made orthogonal by Löwdin's method, and our own script averages over energy, so counts and shares are approximate.", "A shell's centre is the mean energy of the middle 80% of its filled states, over all its element's atoms, and its marks are the means around their 10% and 90% points. Its count includes its share of the bonds, so a formally empty shell has one too.", "In our tests against measurement (in arXiv:1505.05245 and arXiv:2007.11150), r²SCAN put the d states of Zn and Cd 1.6 to 3.2 eV too high.", "Energies are from the Fermi level, and states are counted down to −12 eV, or −17 for La 5d, Zn 3d, In 5s, In 5p and Al 3p. A shell may have gaps between its marks, so its centre is a mean and needn't be a level. Weight in a distant band can pull a mark far out, and the centre too.", "Densities of states are of both spins, and are converged to about 5%, except beside narrow peaks and in dips. Those at the Fermi level are averaged over about 0.1 eV, so beside a steep edge they take in its tail.", "The rest of the states lies in shells that aren't named, such as most elements' outer s, or in no orbital, as between the atoms. Most metals' empty p shells aren't projected on, so their neighbours' counts and shares take in part of that weight.", "The d shell of La is wide enough to take in part of the neighbours' states, so its weight in the filled states and at the Fermi level can be too high.", "The f shell of La is empty in the free atom, so its count is mixed in from other states, and its weight in the filled states and at the Fermi level depends much on the projection.", "These states are calculated without spin–orbit coupling, which would split In 5p."], "values": {"filled_shells": {"La 5d": {"electrons_per_atom": 2.5, "centre_eV": -1.98, "lower_mark_eV": -6.0, "upper_mark_eV": -0.3}, "La 4f": {"electrons_per_atom": 0.1, "centre_eV": -1.52, "lower_mark_eV": -4.8, "upper_mark_eV": -0.2}, "Zn 3d": {"electrons_per_atom": 9.9, "centre_eV": -7.52, "lower_mark_eV": -7.9, "upper_mark_eV": -7.2}, "In 5s": {"electrons_per_atom": 1.2, "centre_eV": -5.97, "lower_mark_eV": -8.8, "upper_mark_eV": -2.3}, "In 5p": {"electrons_per_atom": 2.6, "centre_eV": -2.97, "lower_mark_eV": -7.0, "upper_mark_eV": -0.7}, "Al 3p": {"electrons_per_atom": 2.5, "centre_eV": -2.88, "lower_mark_eV": -7.3, "upper_mark_eV": -0.7}}, "states_at_the_fermi_level_per_eV_per_atom": 0.29, "mean_states_per_eV_per_atom_in_ranges_from_the_fermi_level": {"−1.5 to 0 eV": 0.51, "−0.3 to 0 eV": 0.33, "0 to 0.3 eV": 0.22, "0 to 1.5 eV": 0.35}, "shares_at_the_fermi_level_percent": {"La 5d": 43, "Al 3p": 15, "In 5p": 15, "La 4f": 5, "In 5s": 2, "Zn 3d": 1, "the rest": 19}, "states_at_the_fermi_level_per_eV_per_atom_of_its_element": {"La 5d": 0.62, "La 4f": 0.073, "Zn 3d": 0.009, "In 5s": 0.022, "In 5p": 0.22, "Al 3p": 0.22}}, "structure": {"cell": {"a": 4.336, "c": 11.247}, "sites": [["La", "2a", 0, 0, 0], ["Zn", "4e", 0, 0, 0.3919], ["In", "2c", 0, 0.5, 0.25], ["Al", "2d", 0, 0.5, 0.75]], "relaxed_in": "r²SCAN", "starting_structure": "a calculated one from the Open Quantum Materials Database"}, "ground_state": {"method": "r²SCAN", "program": "our DFT code", "energy_above_hull_meV_per_atom": 16, "magnetic_order": "none"}, "notes_on_the_results": {"notes": ["Within 1.5 eV of the Fermi level the density of states, per eV and atom and averaged over about 0.1 eV, is highest (0.70) at −1.35 eV. It stays above half of that from −1.98 to −0.23 eV, which reaches beyond those 1.5 eV. Within 1.5 eV of the Fermi level it is lowest (0.19) at +0.20 eV."]}, "run_times": {"this_property": ["Our DFT code, r²SCAN single point with density of states (5 atoms, 9×9×9 k-mesh, 16×16×16 k-mesh for the density of states): 48 s on 4 vCPUs (AMD EPYC)."]}}